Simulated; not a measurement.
{"formula": "V4Al2CN", "space_group": "P-3m1", "property": "relaxed structure and formation energy", "method": {"name": "r²SCAN", "program": "dft", "known_error": "On alloys and other crystals with few anions or none in our tests, it missed measured formation enthalpies by 0.05 eV per atom and volumes by 1.5% on average. Its competing phases and elements may have used any of our builds. Put on one zero, their energies agreed within 0.13 meV per atom in nine of ten, but about one magnetic run in fifty ended in another state."}, "notes": ["A learned potential took the relaxation's first steps, and DFT finished it. No distortion of lower symmetry was looked for, except any that an order of spins or orbitals brings, so the crystal may be unstable against one.", "The hull is built from a list of measured and predicted phases of these elements, in the same method. Most of those were relaxed by a learned potential and then loosely by DFT, which in a few left the potential's cell as it was.", "In our tests the cohesive energies of 22 transition metals missed by 0.4 eV per atom on average, and a compound carries its elements' errors in proportion.", "The states at the Fermi level are averaged over about 0.1 eV.", "A label such as V1 counts that element's sites, in the structure's order.", "The formation energy is relative to bcc V, fcc Al, graphite and N₂ molecules.", "Our list of phases has no other structure of this formula, so none was compared."], "structure": {"cell": {"a": 2.867, "c": 13.101}, "sites": [["V", "2d", "1/3", "2/3", 0.0865], ["V", "2d", "1/3", "2/3", 0.415], ["Al", "2d", "1/3", "2/3", 0.7488], ["C", "1a", 0, 0, 0], ["N", "1b", 0, 0, 0.5]], "relaxed_in": "r²SCAN", "before_relaxation": {"source": "a calculated one, made by putting other elements into a structure from the Materials Project or the Crystallography Open Database and relaxing it with the learned potential PET-OMat", "space_group": "P-3m1", "cell": {"a": 2.905, "c": 13.033}, "sites": [["V", "2d", "1/3", "2/3", 0.0861], ["V", "2d", "1/3", "2/3", 0.4165], ["Al", "2d", "1/3", "2/3", 0.7486], ["C", "1a", 0, 0, 0], ["N", "1b", 0, 0, 0.5]]}}, "values": {"formation_energy_eV_per_atom": -0.739, "energy_above_hull_meV_per_atom": 20, "cohesive_energy_eV_per_atom": 5.52, "band_gap_eV": 0.0, "states_at_fermi_level_per_eV_per_atom": 0.56, "unenhanced_sommerfeld_coefficient_mJ_per_K2_per_mol_of_atoms": 1.32, "density_g_per_cm3": 5.05, "volume_Å3_per_atom": 11.66, "magnetic_order": "none", "dimensions_of_bonding": 3, "is_polar": false, "nearest_neighbours_Å": {"V–N": 1.99, "V–C": 2.01, "V–Al": 2.71}, "neighbours": {"V1": "3 C at 2.01 Å, 3 Al at 2.72 Å and 9 V (3 at 2.81 and 6 at 2.87 Å)", "V2": "3 N at 1.99 Å, 3 Al at 2.71 Å and 9 V (3 at 2.77 and 6 at 2.87 Å)", "Al": "6 V (3 at 2.71 and 3 at 2.72 Å) and 6 Al at 2.87 Å [anticuboctahedron]", "C": "6 V at 2.01 Å [CV₆ octahedron]", "N": "6 V at 1.99 Å [NV₆ octahedron]"}, "lowest_mixture_of_other_formulas": [{"formula": "V2AlC", "space_group": "P6_3/mmc", "share_of_atoms": 0.5, "formation_energy_eV_per_atom": -0.59, "structure_is_from": "the Materials Project"}, {"formula": "V3Al", "space_group": "Fm-3m", "share_of_atoms": 0.2, "formation_energy_eV_per_atom": -0.278, "structure_is_from": "our own calculations"}, {"formula": "AlN", "space_group": "P6_3mc", "share_of_atoms": 0.15, "formation_energy_eV_per_atom": -1.631, "structure_is_from": "the Materials Project"}, {"formula": "V2N", "space_group": "P-31m", "share_of_atoms": 0.15, "formation_energy_eV_per_atom": -1.094, "structure_is_from": "the Materials Project"}], "energy_above_that_mixture_meV_per_atom": 20}, "notes_on_the_results": {"notes": ["Through its 3 C, V1 shares edges with 3 V, and corners with 9 V (V–C–V 91 to 180°). Through its 3 N, V2 shares edges with 3 V, and corners with 9 V (V–N–V 92 to 180°). That count leaves out Al.", "No lower state came from starting with parallel or opposed spins. The first, coarse run had moments, which died in the relaxation."]}, "run_times": {"relaxation_and_ground_state": ["The learned potential PET-OMat, first guess at the structure, which DFT may not use (8 atoms): 7 s on 4 vCPUs (AMD EPYC).", "r²SCAN single point, 13 runs (8 atoms): from 6 s (576 k-points, light settings) to 21 s (432 k-points, spin-polarised, light settings) on 4 vCPUs (AMD EPYC), summing to 2.4 min.", "r²SCAN single point, 4 runs (16 atoms, spin-polarised, light settings): from 8 s (225 k-points) to 34 s (288 k-points) on 16 vCPUs (AMD EPYC), summing to 84 s.", "r²SCAN relaxation, 2 runs (8 atoms, 441 k-points, spin-polarised, 6 steps): 10 s each on 16 vCPUs (AMD EPYC).", "r²SCAN single point with band energies (8 atoms, 576 k-points, bands at 231 k-points): 8 s on 4 vCPUs (AMD EPYC).", "Together these used 38 vCPU-minutes."]}}